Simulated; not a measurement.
{"formula": "SrMnF6", "space_group": "P-31c", "property": "Bader charges", "method": {"name": "r²SCAN+U (U = 1.7 eV on Mn), with Bader's analysis of the density", "program": "our DFT code", "known_error": "In our tests on over 100 crystals, our DFT code's and VASP's mean charges of an element differed by 0.01 e in the median, and by about 0.3 e at most, in perchlorates, where our DFT code's match a calculation with all the electrons."}, "notes": ["A Bader charge is not an oxidation state: in a salt it's usually smaller, and in an alloy it also counts how the atoms share the space.", "Our own script averages the atoms' charges, and gives any maximum of the density on a bond between two like atoms of a non-metal or metalloid to those atoms.", "The remaining notes are on the crystal's structure and ground state.", "In our tests on five chlorides and bromides, the gap in r²SCAN with a U was up to 1.5 eV too narrow. We have tested no fluoride, whose gap may be several eV too narrow.", "r²SCAN+U can choose the wrong magnetic order, or give one to a crystal that really has none."], "caution": "The crystal's structure or ground state is in some doubt; see the notes after the results.", "values": {"mean_charges_e": {"Sr": 1.78, "Mn": 2.29, "F": -0.68}, "mean_basin_volumes_Å3": {"Sr": 17.8, "Mn": 6.1, "F": 15.2}}, "structure": {"cell": {"a": 5.219, "c": 9.823}, "sites": [["Sr", "2c", "1/3", "2/3", 0.25], ["Mn", "2b", 0, 0, 0], ["F", "12i", 0.0308, 0.2961, 0.6072]], "relaxed_in": "r²SCAN+U (U = 1.7 eV on Mn)", "starting_structure": "a calculated one from the Alexandria database"}, "ground_state": {"method": "r²SCAN+U", "program": "our DFT code", "energy_above_hull_meV_per_atom": 31, "magnetic_order": "antiferromagnetic", "kind_of_order_is_decided_in_this_method": false}, "notes_on_the_results": {"notes": ["The remaining notes are on the crystal's structure and ground state.", "The crystal lies 31 meV per atom above another structure of this formula, one built by analogy with a form of SrCrF₆, in space group R-3m.", "The magnetic order is undecided, since the lowest states are too close to rank with confidence.", "The gap depends on the order: in r²SCAN+U and on the same k-points, another state, with a net moment of 3.0 μB per formula unit, has a gap that is 0.19 eV narrower."]}, "run_times": {"this_property": ["Our DFT code, r²SCAN+U single point with Bader charges (16 atoms, 196 k-points, spin-polarised): 19 s on 16 vCPUs (AMD EPYC)."]}}